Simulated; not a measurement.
{"material": "amorphous Si₂₁Se₇₉", "family": "infrared chalcogenide glasses", "design": {"base": "Se", "second": "Si", "second_percent": 21, "third": null, "third_percent": 0, "fourth": null, "fourth_percent": 0}, "nominal_atomic_percent": {"Se": 79.0, "Si": 21.0}, "method": "One cell of this glass, which learned potentials quenched from the melt and DFT then relaxed. One cell's values scatter about the glass's. The melts were cooled under a load, which was chosen to bring six trial glasses near their measured densities. So fast a quench leaves more disorder than a real glass has, and the composition may really crystallise or unmix. VASP then calculated the cells in r²SCAN+rVV10 at one k-point, without spin. A cell counts as relaxed if no force is over 0.15 eV/Å. A learned potential proposes how the ions follow a strain or a field, and directions in which it slides are pinned. That can leave one cell's modulus a fifth too high. The moduli are Voigt's averages, an upper bound. Neighbours are counted within 0.4 Å of the sum of their covalent radii but not across four-membered rings, and their means are over the atoms. The mean bond length averages each kind of bond's median. The formation energy is from the elements' crystals and molecules, whose runs had their own cutoff and k-meshes, with no correction. The electrons' responses are plain r²SCAN's. The spectrum is of independent electrons on a finer mesh, with the empty bands raised by HSE06's shift. Tauc's line is fitted where α is 100,000 to 400,000 per cm. The index is at 1550 nm, from that spectrum alone. The index leaves out the defects' absorption, below the Tauc gap or under 0.25 eV in r²SCAN. A nearly gapless cell's index can be a fifth from the others'.", "check_against_measurements": {"summary": "Against measurements on chalcogenide films and glasses, this method's mean error, and its root-mean-square error in a change, were: density 3% low and 4% (32 cases, and 1 with no value); Young's modulus 14% low and 20% (32 cases); index 7% high and 11% (18 cases); dielectric constant κ 4% high and 24% (8 cases, and 2 with no value); Tauc gap 22% low and 29% (27 cases). Over amorphous materials of all sorts, they were 1% high and 2% for 50 bond lengths, and 1% high and 13% for 53 coordination numbers. Between like materials the Tauc gap did no better than predicting no change. There were too few cases to judge dielectric constant κ. No formation energy or thermal conductivity was compared.", "properties": {"density": {"bar": "met", "least_change_taken_as_resolved": "10%"}, "Young's modulus": {"bar": "missed, with an error in a change of 20%, against a bar of 13% and 44% for predicting no change", "least_change_taken_as_resolved": "22%"}, "refractive index": {"bar": "missed, with an error in a change of 11%, against a bar of 3.5% and 22% for predicting no change", "least_change_taken_as_resolved": "13%"}, "mean bond length": {"bar": "missed, with an error in a change of 2.7% among films, against a bar of 2% and 22% for predicting no change", "least_change_taken_as_resolved": "4%"}, "mean coordination number": {"bar": "missed, with an error in a change of 13% (15% among films), against a bar of 10% and 69% for predicting no change", "least_change_taken_as_resolved": "17%"}}, "failed": {"Tauc gap, between like materials": "an error in a change of 29%, against a bar of 9% and 24% for predicting no change"}}, "atoms_in_the_cell": {"Se": 79, "Si": 21}, "density_g_per_cm3": 3.77, "youngs_modulus_gpa": 12.9, "mean_coordination": 2.42, "mean_bond_length_angstrom": 2.314, "formation_energy_ev_per_atom": -0.229, "bulk_modulus_gpa": 10.779, "shear_modulus_gpa": 4.959, "failures": [], "structure_from_the_learned_potential": {"cubic_cell_side_angstrom": 14.547, "positions_angstrom": {"Se": [[10.882, 8.171, 6.345], [12.533, 5.341, 8.363], [6.235, 13.481, 1.662], [0.422, 6.512, 11.012], [8.458, 10.163, 3.347], [6.571, 9.276, 13.969], [0.432, 14.327, 2.459], [7.076, 2.495, 6.346], [13.2, 12.922, 14.089], [0.704, 12.76, 10.811], [8.895, 1.272, 0.137], [12.415, 1.15, 7.084], [13.477, 3.222, 2.212], [7.404, 3.681, 2.643], [2.472, 9.648, 9.954], [9.928, 13.599, 2.857], [7.192, 7.704, 5.886], [11.889, 13.136, 10.25], [8.234, 8.107, 0.726], [10.151, 8.98, 14.245], [5.388, 1.671, 11.667], [4.264, 0.169, 6.446], [2.648, 2.461, 8.59], [10.739, 11.449, 7.456], [7.813, 8.458, 8.01], [6.056, 12.577, 12.199], [8.345, 5.746, 3.14], [5.936, 13.535, 5.332], [5.969, 8.136, 9.461], [9.417, 2.575, 2.013], [0.599, 2.912, 9.827], [3.461, 11.855, 9.514], [4.289, 10.511, 2.055], [12.704, 0.417, 4.854], [4.314, 4.465, 4.085], [5.648, 2.291, 13.94], [14.538, 8.743, 6.164], [5.662, 1.423, 7.902], [8.847, 12.284, 4.451], [5.064, 5.206, 7.265], [12.363, 7.326, 3.306], [4.165, 5.27, 10.667], [8.053, 5.626, 13.201], [7.552, 3.894, 11.632], [3.147, 8.485, 13.548], [6.549, 9.5, 4.508], [2.791, 1.999, 1.522], [1.02, 0.829, 13.344], [9.789, 4.776, 4.832], [3.777, 3.544, 0.006], [8.998, 12.393, 13.976], [0.715, 9.294, 1.768], [7.914, 4.818, 9.511], [8.284, 13.878, 9.237], [10.553, 3.291, 11.747], [1.642, 5.882, 7.765], [2.011, 11.512, 4.632], [13.37, 6.4, 14.356], [11.23, 6.831, 11.434], [10.486, 11.009, 0.717], [12.319, 1.765, 0.754], [6.264, 0.444, 3.478], [8.775, 10.713, 10.62], [13.257, 9.703, 9.611], [14.357, 9.682, 12.878], [14.458, 12.472, 7.373], [2.385, 12.125, 14.211], [5.205, 6.756, 1.557], [1.581, 5.488, 2.155], [12.972, 3.552, 11.93], [5.547, 11.525, 8.549], [11.267, 5.403, 0.339], [8.949, 1.186, 6.008], [4.398, 14.114, 11.487], [12.675, 11.039, 4.299], [13.162, 5.138, 6.057], [3.111, 7.995, 4.544], [10.561, 2.553, 7.188], [1.301, 2.633, 4.863]], "Si": [[8.418, 13.797, 1.133], [3.514, 6.328, 3.04], [2.443, 3.583, 3.108], [10.26, 5.289, 12.82], [14.03, 0.297, 0.43], [0.103, 5.076, 9.222], [9.927, 12.315, 9.416], [0.515, 10.459, 10.815], [2.453, 9.748, 3.202], [1.594, 9.982, 14.281], [0.003, 10.941, 5.632], [12.675, 11.694, 8.636], [5.883, 5.874, 9.295], [12.588, 8.877, 4.991], [14.227, 1.605, 3.635], [7.069, 12.181, 10.193], [3.341, 4.624, 8.616], [4.712, 8.765, 0.628], [11.428, 6.32, 5.138], [13.157, 5.839, 12.159], [0.683, 13.143, 13.067]]}}, "structure_relaxed_by_dft": {"cubic_cell_side_angstrom": 14.435, "positions_angstrom": {"Se": [[10.842, 8.105, 6.4], [12.463, 4.99, 8.295], [6.129, 13.397, 1.493], [0.412, 6.541, 10.88], [8.409, 10.091, 3.148], [6.582, 8.976, 13.763], [0.272, 14.108, 2.491], [7.01, 2.489, 6.213], [13.001, 12.816, 13.94], [0.719, 12.624, 10.724], [8.698, 1.304, 14.342], [12.273, 1.056, 7.159], [13.243, 3.153, 2.323], [7.298, 3.627, 2.602], [2.393, 9.508, 9.732], [9.772, 13.687, 2.823], [7.214, 7.658, 5.755], [11.893, 13.092, 10.127], [8.174, 7.894, 0.781], [10.17, 8.811, 14.339], [5.223, 1.729, 11.715], [4.19, 0.166, 6.299], [2.813, 2.431, 8.665], [10.708, 11.454, 7.303], [7.789, 8.506, 7.87], [6.219, 12.58, 12.222], [8.179, 5.664, 3.251], [5.794, 13.367, 5.163], [5.839, 8.357, 9.21], [9.305, 2.654, 1.716], [0.8, 2.894, 9.946], [3.471, 11.741, 9.749], [4.324, 10.394, 1.948], [12.508, 0.31, 4.937], [4.248, 4.349, 4.127], [5.491, 2.55, 13.916], [0.048, 8.64, 6.09], [5.618, 1.391, 7.769], [8.737, 12.193, 4.311], [5.105, 5.245, 7.219], [12.161, 7.225, 3.297], [4.229, 5.39, 10.63], [7.947, 5.402, 13.138], [7.573, 3.903, 11.305], [3.206, 8.465, 13.275], [6.508, 9.384, 4.337], [2.609, 1.969, 1.544], [1.017, 0.781, 13.275], [9.659, 4.68, 4.942], [3.453, 3.549, 14.424], [9.053, 12.228, 13.891], [0.82, 9.019, 1.733], [8.03, 5.299, 9.477], [8.268, 13.816, 9.071], [10.49, 3.313, 11.506], [1.667, 5.774, 7.698], [2.068, 11.426, 4.528], [13.284, 6.327, 14.279], [11.092, 6.864, 11.408], [10.459, 10.881, 0.87], [12.202, 1.782, 0.705], [6.04, 0.446, 3.31], [8.82, 10.682, 10.534], [13.077, 9.616, 9.511], [14.222, 9.571, 12.771], [0.037, 12.347, 7.293], [2.306, 12.013, 14.18], [5.085, 6.586, 1.502], [1.452, 5.446, 2.347], [12.9, 3.583, 11.804], [5.495, 11.695, 8.569], [11.183, 5.287, 0.358], [8.916, 1.215, 5.881], [4.379, 13.994, 11.703], [12.593, 10.938, 4.25], [13.11, 5.099, 6.001], [3.203, 7.95, 4.565], [10.454, 2.513, 7.215], [1.21, 2.5, 4.938]], "Si": [[8.336, 13.74, 1.034], [3.467, 6.232, 3.091], [2.33, 3.501, 3.196], [10.172, 5.228, 12.725], [13.869, 0.265, 0.443], [0.158, 4.966, 9.192], [9.922, 12.281, 9.292], [0.487, 10.315, 10.687], [2.524, 9.627, 3.149], [1.606, 9.839, 14.14], [0.075, 10.831, 5.537], [12.637, 11.63, 8.507], [5.874, 6.088, 9.21], [12.499, 8.775, 4.967], [14.013, 1.502, 3.697], [7.1, 12.161, 10.152], [3.42, 4.622, 8.602], [4.705, 8.61, 0.546], [11.298, 6.232, 5.178], [13.044, 5.871, 12.06], [0.624, 12.996, 12.977]]}}, "run_times": ["melt and quench on a learned NEP in LAMMPS, and an anneal on PET-MAD-S 1.6, 6 runs (100 atoms): 1,043 to 1,323 s each on 4 vCPUs (AMD EPYC).", "r²SCAN+rVV10 relaxation in VASP, 6 runs (100 atoms): 426 to 1,752 s each on 16 vCPUs (AMD EPYC, Intel Xeon).", "r²SCAN response to a field in VASP, 4 runs (100 atoms): 963 to 1,831 s each on 16 vCPUs (AMD EPYC, Intel Xeon).", "r²SCAN+rVV10 force constants in VASP, 4 runs (100 atoms): 584 to 815 s each on 16 vCPUs (AMD EPYC).", "r²SCAN+rVV10 elastic constants in VASP, 6 runs (100 atoms): 671 to 1,159 s each on 16 vCPUs (AMD EPYC, Intel Xeon).", "HSE06 levels in VASP, 4 runs (100 atoms): 189 to 225 s each on 16 vCPUs (AMD EPYC, Intel Xeon).", "r²SCAN optical spectrum in VASP, 4 runs (100 atoms): 489 to 670 s each on 16 vCPUs (AMD EPYC, Intel Xeon)."]}